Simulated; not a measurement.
{"material": "amorphous Ni₆₄Zr₂₀Ta₁₆", "family": "amorphous metals", "design": {"base": "Ni", "second": "Ta", "second_percent": 16, "third": "Zr", "third_percent": 20, "fourth": null, "fourth_percent": 0}, "nominal_atomic_percent": {"Ni": 64.0, "Ta": 16.0, "Zr": 20.0}, "method": "One cell of this glass, which learned potentials quenched from the melt and DFT then relaxed. One cell's values scatter about the glass's. So fast a quench leaves more disorder than a real glass has, and the composition may really crystallise or unmix. VASP then calculated the cells in r²SCAN at one k-point, without spin. A cell counts as relaxed if no force is over 0.15 eV/Å. For the moduli, our DFT code relaxed the atoms of this cell further, to a tolerance of 0.01 eV/Å, in r²SCAN at one k-point, at VASP's volume and with spin treated as in VASP. Atoms moved by up to 0.16 Å, so the moduli are of a slightly different structure from the other values'. Our DFT code then relaxed the atoms again under each of six strains, at ±1%. A cell gives no moduli if an atom then moves by over 0.15 Å. One k-point is coarse for a metal, so a finer mesh could move the moduli either way. The moduli are Voigt's averages, an upper bound. Neighbours are counted within the mean of their solid-angle shells, and their means are over the atoms. The mean bond length averages each kind of bond's median. The formation energy is from the elements' crystals and molecules, whose runs had their own cutoff and k-meshes, with no correction.", "check_against_measurements": {"summary": "Against measurements on amorphous metals, this method's mean error, and its root-mean-square error in a change, were: density 3% high and 9% (31 cases); Young's modulus 9% low and 17% (58 cases, and 2 with no value). Over amorphous materials of all sorts, they were 1% high and 2% for 50 bond lengths, and 1% high and 13% for 53 coordination numbers. No formation energy or thermal conductivity was compared. Magnetisations were compared almost only for alloys rich in Fe, Co and Ni. The spins start parallel, so a dilute alloy can keep a moment here and really be no ferromagnet, as Co₄₅Y₅₅ did, with 0.12 T. Moduli for which DFT relaxed the atoms under strain, as here, weren't compared with measurements. In those that were, a learned potential proposed how the atoms shift, which relaxes them less fully, and so gives stiffer values. So this record's method is probably further below measured moduli, on average, than that comparison shows.", "properties": {"density": {"bar": "missed, with an error in a change of 9%, against a bar of 5.5% and 80% for predicting no change", "least_change_taken_as_resolved": "10%"}, "Young's modulus": {"bar": "unchecked", "least_change_taken_as_resolved": "22%"}}}, "atoms_in_the_cell": {"Ni": 64, "Ta": 16, "Zr": 20}, "density_g_per_cm3": 10.052, "youngs_modulus_gpa": 111.251, "mean_coordination": 11.88, "mean_bond_length_angstrom": 2.7, "formation_energy_ev_per_atom": -0.252, "bulk_modulus_gpa": 177.399, "shear_modulus_gpa": 39.861, "failures": [], "structure_from_the_learned_potential": {"cubic_cell_side_angstrom": 11.209, "positions_angstrom": {"Ni": [[1.443, 3.502, 5.744], [7.557, 10.487, 7.588], [0.868, 4.823, 3.323], [2.196, 1.051, 5.713], [4.2, 6.303, 5.027], [0.718, 9.69, 1.998], [7.619, 7.71, 10.129], [9.931, 8.435, 1.929], [3.917, 2.558, 6.285], [9.98, 10.511, 7.123], [4.371, 2.471, 8.742], [2.658, 8.124, 4.351], [9.267, 3.646, 7.629], [3.127, 8.488, 1.677], [2.097, 4.529, 9.649], [3.739, 10.315, 5.865], [8.393, 9.382, 5.483], [0.105, 0.032, 4.996], [4.008, 1.815, 1.273], [8.7, 2.408, 0.7], [10.296, 6.431, 3.796], [7.927, 6.634, 0.961], [5.947, 6.106, 2.873], [6.026, 9.498, 5.732], [5.648, 5.461, 0.546], [8.062, 5.173, 4.146], [7.748, 5.243, 6.675], [8.348, 1.511, 7.378], [2.644, 9.257, 8.809], [9.075, 9.108, 8.935], [0.005, 1.1, 11.14], [0.543, 4.678, 7.645], [1.107, 7.313, 2.722], [3.637, 4.34, 0.368], [4.312, 9.232, 10.546], [5.565, 5.858, 7.393], [1.304, 10.019, 6.73], [4.477, 0.445, 10.162], [0.871, 7.893, 0.387], [10.486, 9.843, 11.118], [5.084, 3.762, 2.32], [2.439, 3.398, 2.194], [9.789, 7.556, 10.743], [5.088, 11.031, 3.981], [5.098, 10.017, 8.1], [9.197, 4.808, 10.933], [7.382, 0.358, 0.755], [1.984, 2.618, 7.997], [7.986, 9.219, 0.875], [8.999, 6.978, 5.651], [7.845, 2.925, 5.416], [6.467, 1.042, 8.924], [1.541, 6.856, 8.053], [8.076, 2.932, 9.623], [4.741, 4.802, 9.535], [0.294, 5.98, 10.096], [9.26, 2.798, 3.29], [1.661, 1.047, 1.871], [6.513, 6.876, 5.247], [1.541, 5.381, 0.929], [5.331, 7.351, 9.365], [10.591, 8.218, 6.888], [3.126, 4.26, 4.361], [0.753, 0.023, 8.989]], "Ta": [[5.714, 7.884, 0.951], [7.073, 5.416, 9.658], [3.835, 1.942, 3.769], [6.633, 9.917, 10.027], [6.498, 3.357, 7.74], [7.674, 4.376, 1.861], [3.352, 5.983, 2.56], [6.921, 1.746, 2.981], [7.362, 10.232, 3.265], [4.998, 8.442, 3.754], [10.453, 6.109, 1.408], [8.934, 0.677, 5.033], [7.979, 7.567, 3.339], [0.293, 8.704, 9.119], [3.105, 0.388, 7.988], [0.724, 2.11, 3.906]], "Zr": [[4.965, 10.752, 1.44], [10.716, 8.932, 4.381], [2.365, 10.497, 3.665], [7.181, 7.923, 7.504], [5.925, 2.651, 11.037], [9.763, 6.208, 8.247], [3.837, 7.976, 6.911], [3.34, 4.778, 7.329], [10.781, 3.304, 9.62], [11.086, 3.234, 1.403], [2.409, 2.226, 10.614], [1.255, 6.376, 5.474], [5.727, 4.205, 4.876], [9.146, 0.415, 9.664], [9.896, 0.267, 2.058], [2.986, 6.884, 10.376], [10.129, 4.297, 5.336], [2.022, 10.381, 11.164], [5.889, 0.865, 6.2], [11.1, 1.614, 7.016]]}}, "structure_relaxed_by_dft": {"cubic_cell_side_angstrom": 11.187, "positions_angstrom": {"Ni": [[1.468, 3.517, 5.674], [7.552, 10.46, 7.584], [0.829, 4.811, 3.373], [2.21, 1.058, 5.707], [4.197, 6.271, 4.96], [0.74, 9.646, 2.014], [7.608, 7.705, 10.086], [9.912, 8.469, 1.926], [3.948, 2.558, 6.253], [9.963, 10.513, 7.123], [4.372, 2.388, 8.669], [2.632, 8.197, 4.401], [9.267, 3.624, 7.623], [3.126, 8.503, 1.702], [2.07, 4.52, 9.619], [3.736, 10.276, 5.814], [8.398, 9.374, 5.46], [0.129, 0.021, 5.044], [3.888, 1.757, 1.282], [8.716, 2.372, 0.697], [10.315, 6.5, 3.827], [7.871, 6.635, 0.96], [5.949, 6.069, 2.875], [6.039, 9.453, 5.697], [5.52, 5.455, 0.576], [8.08, 5.14, 4.068], [7.728, 5.218, 6.694], [8.321, 1.491, 7.339], [2.733, 9.07, 8.808], [9.087, 9.091, 8.929], [0.027, 1.116, 11.061], [0.527, 4.621, 7.612], [1.151, 7.291, 2.731], [3.547, 4.278, 0.406], [4.278, 9.202, 10.608], [5.576, 5.808, 7.441], [1.358, 9.726, 6.654], [4.464, 0.408, 10.105], [0.871, 7.897, 0.386], [10.49, 9.85, 11.1], [5.039, 3.714, 2.32], [2.392, 3.385, 2.247], [9.773, 7.56, 10.734], [5.119, 11.048, 3.989], [5.09, 9.958, 8.056], [9.186, 4.849, 10.918], [7.352, 0.35, 0.691], [2.015, 2.577, 7.932], [8.052, 9.227, 0.772], [8.973, 6.924, 5.651], [7.888, 2.92, 5.403], [6.499, 1.058, 8.975], [1.532, 6.816, 8.057], [8.044, 3.038, 9.643], [4.681, 4.743, 9.544], [0.289, 5.949, 10.121], [9.287, 2.899, 3.265], [1.554, 1.054, 1.862], [6.49, 6.829, 5.251], [1.515, 5.41, 0.986], [5.286, 7.456, 9.279], [10.468, 8.216, 6.882], [3.136, 4.258, 4.347], [0.692, 0.04, 8.915]], "Ta": [[5.686, 7.874, 0.968], [6.985, 5.437, 9.723], [3.832, 1.95, 3.805], [6.598, 9.909, 9.999], [6.511, 3.345, 7.746], [7.614, 4.34, 1.8], [3.373, 6.009, 2.551], [6.961, 1.746, 2.977], [7.375, 10.223, 3.133], [5.005, 8.449, 3.753], [10.392, 6.133, 1.454], [8.902, 0.663, 4.997], [7.954, 7.576, 3.345], [0.331, 8.689, 9.098], [3.038, 0.271, 7.95], [0.63, 2.094, 3.911]], "Zr": [[4.969, 10.754, 1.444], [10.708, 8.96, 4.393], [2.384, 10.531, 3.627], [7.209, 7.902, 7.469], [5.849, 2.619, 11.021], [9.739, 6.176, 8.266], [3.9, 7.921, 6.841], [3.313, 4.763, 7.329], [10.73, 3.313, 9.619], [11.08, 3.257, 1.347], [2.41, 2.224, 10.504], [1.275, 6.412, 5.497], [5.76, 4.185, 4.875], [9.119, 0.44, 9.622], [9.939, 0.304, 2.039], [2.996, 6.843, 10.4], [10.125, 4.359, 5.353], [2.035, 10.395, 11.133], [5.866, 0.817, 6.231], [11.05, 1.689, 6.995]]}}, "run_times": ["tight r²SCAN relaxation in our DFT code, 6 runs (100 atoms): 40 to 126 s each on 16 vCPUs (AMD EPYC).", "r²SCAN relaxations in our DFT code at a strain of each sign, 32 runs (100 atoms): 60 to 229 s each on 16 vCPUs (AMD EPYC, Intel Xeon)."]}